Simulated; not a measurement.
{"formula": "Lu2ZnO4", "space_group": "C2/m", "property": "refractive index and optical absorption", "method": {"name": "r²SCAN by independent particles, moved to HSE06's gap, without excitons, local fields, phonons or spin–orbit coupling", "program": "dft", "known_error": "In our tests on 54 crystals with direct gaps over 1.2 eV, it missed the refractive index measured below the gap by 3% on average, while Abbe numbers were about a quarter too high, and absorption near the edge was often only half the measured."}, "notes": ["r²SCAN puts lutetium's filled 4f level too high, so it may form the valence top here or mix into it, where a real crystal's doesn't.", "The remaining notes are on the crystal's structure and ground state.", "The gap in r²SCAN is typically 20 to 30% too narrow, by our tests."], "caution": "Some of these results are doubtful; see the notes after them.", "structure": {"cell": {"a": 13.191, "b": 3.449, "c": 9.628, "beta": 121.97}, "sites": [["Lu", "4i", 0.1124, 0, 0.4523], ["Lu", "4i", 0.3426, 0, 0.1866], ["Zn", "4i", 0.3508, 0, 0.7909], ["O", "4i", 0.0823, 0, 0.654], ["O", "4i", 0.2536, 0, 0.3692], ["O", "4i", 0.3001, 0, 0.9357], ["O", "4i", 0.4573, 0, 0.721]], "relaxed_in": "r²SCAN", "starting_structure": "a guess, made by putting other elements into a structure that a learned potential had relaxed, and scaling its cell"}, "values": {"refractive_index_at_long_wavelengths": 1.93, "electronic_permittivity": 3.74, "refractive_index_at_589_nm": 1.96, "refractive_index_at_589_nm_by_polarisation": {"nearly perpendicular to the bc plane": 1.95, "along b": 1.96, "at 8° from c": 1.99}, "birefringence_at_long_wavelengths": 0.038, "birefringence_at_589_nm": 0.04, "abbe_number": 43, "onset_of_direct_absorption_at_1_per_μm_eV": 4.55, "onset_above_band_gap_eV": 0.15, "onset_of_direct_absorption_at_10_per_μm_eV": 6.12, "direct_absorption_at_589_nm_per_μm": 0, "efficiency_of_an_ideal_solar_cell_0.5_μm_thick_by_direct_absorption_percent": 0.0}, "ground_state": {"method": "r²SCAN", "program": "dft", "energy_above_hull_meV_per_atom": 79, "magnetic_order": "none"}, "notes_on_the_results": {"notes": ["Every transition is moved up by 1.17 eV, which makes the least direct gap 4.40 eV, as in HSE06. That is also its band gap.", "The transition across r²SCAN's least direct gap, at Γ, is weak: its Kane energy 2|p|²/m is 0.84 eV, as a mean over polarisations. The first transition at that point whose mean Kane energy is 1 eV or more lies 0.41 eV higher.", "Some polarisation reaches 1 per μm at 4.42 eV, and at 4.83 eV all of them do, a spread of 0.41 eV. The first polarisation lies nearly perpendicular to the bc plane and the last along b, 90° apart.", "Spin–orbit coupling, which is left out, narrows the band gap by 0.05 eV, and may move the onsets by as much.", "The onsets share the error of HSE06's gap. In our tests on crystals other than halides to which it gave 4 to 6 eV, HSE06 missed 14 measured band gaps by 0.4 eV on average, nearly always too narrow, and 28 edges of absorption by as much, either way.", "The remaining notes are on the crystal's structure and ground state.", "The crystal's relaxation moved far from the starting structure."]}, "run_times": {"this_property": ["HSE06 single point with band energies (14 atoms, 36 k-points, bands at 3 k-points): 25 s on 16 vCPUs (AMD EPYC).", "r²SCAN single point with independent-particle optics, 2 runs (14 atoms, 108 k-points): 31 s (1 k-point for the optics, 43 empty bands) and 5.9 min (61 empty bands) on 4 vCPUs (AMD EPYC).", "Together these used 32 vCPU-minutes."]}}